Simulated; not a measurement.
{"formula": "TlAlSe2", "space_group": "I4/mcm", "property": "spin–orbit splittings at the band edges", "method": {"name": "r²SCAN with spin–orbit coupling", "program": "dft", "known_error": "In our tests on 11 semiconductors with no atom heavier than tellurium, r²SCAN's split-off energies were typically 5% under the measured ones (in Carrier and Wei, arXiv:cond-mat/0403409), while its gaps are usually too narrow, and its spin splittings have had only one test against measurement (Sakano et al., arXiv:1205.3005)."}, "notes": ["The bands, and so the gap, were made self-consistent with spin–orbit coupling, with no atom moved.", "The crystal has an inversion, which with time reversal keeps every level twofold, so no band's spins are split.", "Coordinates of k are in the reciprocal axes of the conventional cell.", "The remaining notes are on the crystal's structure and ground state.", "The measured crystal that matches it was made under high pressure, and may be only metastable at normal pressure.", "Without spin–orbit coupling, a narrow gap in r²SCAN+rVV10 of a compound of Sb, Te, Hg or Tl can be too wide as well as too narrow.", "With spin–orbit coupling a gap in r²SCAN+rVV10 is usually too narrow, so it needn't be nearer the real one than the gap without."], "values": {"r²SCAN_gap_without_the_coupling_eV": 0.84, "r²SCAN_gap_with_the_coupling_eV": 0.63, "valence_top_at": "near k = (0, 0, 0.67)", "conduction_bottom_at": "zone-boundary point k = (1, 0, 0)", "valence_spin_splitting_meV": 0, "valence_spin_splitting_coefficient_α_eV_Å": 0, "conduction_spin_splitting_meV": 0, "conduction_spin_splitting_coefficient_α_eV_Å": 0}, "structure": {"cell": {"a": 8.073, "c": 6.348}, "sites": [["Tl", "4a", 0, 0, 0.25], ["Al", "4b", 0, 0.5, 0.25], ["Se", "8h", 0.1593, 0.6593, 0]], "relaxed_in": "r²SCAN+rVV10", "starting_structure": "a calculated one from the Materials Project"}, "ground_state": {"method": "r²SCAN+rVV10", "program": "dft", "energy_above_hull_meV_per_atom": 0, "magnetic_order": "none"}, "notes_on_the_results": {"notes": ["Without the coupling, neither edge is a threefold level that lies clear of the other bands, so no split-off energy is given."]}, "run_times": {"this_property": ["r²SCAN single point, 2 runs (8 atoms): 7 s (45 k-points) and 10 s (192 k-points) on 4 vCPUs (AMD EPYC).", "r²SCAN single point with band energies, 3 runs (8 atoms, 5×5×5 k-mesh): from 7 s (bands at 17 k-points) to 18 s (bands at 96 k-points) on 4 vCPUs (AMD EPYC), summing to 33 s.", "r²SCAN+SOC single point with band energies (8 atoms, 96 k-points, with a search for the band edges over many further k-points): 9 s on 16 vCPUs (AMD EPYC).", "Together these used 5.7 vCPU-minutes."]}}